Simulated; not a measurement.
{"series": "Gases splitting across Si–O in amorphous SiOₓ with x = 1.75", "what_changes": "the gas", "about": "These values are gathered from the members' own records, and the series may have further members that aren't given here. A pair of members is compared in the methods that have both. The methods disagree on it if two put it in opposite orders, each by more than any stated margin, and it's otherwise too close to tell if one is within that margin. Signs are counted likewise. A percentage is null where the mean size is within the margin. Agreement between methods doesn't show that they're right.", "quantities": [{"quantity": "the lowest top over the free gas, in eV", "methods_and_checks": ["Plane-wave PAW DFT in VASP 6.6.1, at Γ, in periodic amorphous cells with no surface, which a learned potential quenched or annealed and DFT relaxed. The learned potential PET-MAD searched the bonds, and r²SCAN+rVV10 repeated a few. The other methods are single points at its structures. A molecule H–Y splits across a bond M–X, to give M–Y and X–H. It reacts, with no second one to help it, and energies have no zero-point term. A top is a path's highest saddle, and its barrier counts from the lowest minimum found before it, inside the film. A lowest value is among the few bonds that DFT repeated, and a typical one is a mean over about three near the potential's median. Energies over the free gas include the strain of making room in a cell of fixed volume, which a surface would spare, and which can outweigh the bonds' own energies in a dense film or for a large molecule. At a metal, Y usually ends among several cations, of which M is only one and needn't be the nearest, so a film's different bonds can give much the same products. In a silicate X may have no second Si, so that the reaction there cuts no bridge between two Si. These reactions missed our thin check against measurements: the lowest energies of reaction were about 1.1 eV (530%) too low, the measured ones lay between our lowest and typical ones, and one of three orders was wrong. In small molecules all four functionals put such tops about 0.2 eV (15%) under CCSD(T)'s, so their agreement doesn't bound the error. A typical value is also unsure by about 0.2 eV (11 to 27%), from the choice of bonds. In films with a metal, a harder search moved values by up to 0.4 eV (about half their size), and a large molecule's typical ones by far more."], "members": [{"member": "H₂", "r²SCAN+rVV10": 1.81, "r²SCAN": 1.91, "rev-vdW-DF2": 1.84, "PBE0-D3(BJ)": 1.75}, {"member": "NH₃", "r²SCAN+rVV10": 0.4, "r²SCAN": 0.61, "rev-vdW-DF2": 0.39, "PBE0-D3(BJ)": 0.4}, {"member": "H₂O", "r²SCAN+rVV10": 0.31, "r²SCAN": 0.48, "rev-vdW-DF2": 0.34, "PBE0-D3(BJ)": 0.4}, {"member": "HF", "r²SCAN+rVV10": 0.16, "r²SCAN": 0.3, "rev-vdW-DF2": 0.21, "PBE0-D3(BJ)": 0.31}, {"member": "HCl", "r²SCAN+rVV10": 0.25, "r²SCAN": 0.53, "rev-vdW-DF2": 0.27, "PBE0-D3(BJ)": 0.28}, {"member": "HBr", "r²SCAN+rVV10": 0.3, "r²SCAN": 0.63, "rev-vdW-DF2": 0.31, "PBE0-D3(BJ)": 0.28}], "agreement": {"margin": 0.1, "all methods": {"on_each_member's_sign": {"agree": 6, "disagree": 0}, "on_each_pair's_order": {"agree": 5, "disagree": 1, "too_close_to_tell": 9}}, "r²SCAN against r²SCAN+rVV10": {"on_each_member's_sign": {"agree": 6, "disagree": 0}, "on_each_pair's_order": {"agree": 8, "disagree": 0, "too_close_to_tell": 7}, "mean_difference": 0.205, "mean_absolute_difference_as_percent_of_the_mean_size": 38.1, "mean_absolute_difference_in_changes_between_members_as_percent_of_their_mean_size": 18.5}, "rev-vdW-DF2 against r²SCAN+rVV10": {"on_each_member's_sign": {"agree": 6, "disagree": 0}, "on_each_pair's_order": {"agree": 8, "disagree": 0, "too_close_to_tell": 7}, "mean_difference": 0.0217, "mean_absolute_difference_as_percent_of_the_mean_size": 4.6, "mean_absolute_difference_in_changes_between_members_as_percent_of_their_mean_size": 4.2}, "PBE0-D3(BJ) against r²SCAN+rVV10": {"on_each_member's_sign": {"agree": 6, "disagree": 0}, "on_each_pair's_order": {"agree": 6, "disagree": 0, "too_close_to_tell": 9}, "mean_difference": 0.0317, "mean_absolute_difference_as_percent_of_the_mean_size": 10.8, "mean_absolute_difference_in_changes_between_members_as_percent_of_their_mean_size": 16.2}}}, {"quantity": "the barrier at the bond with the lowest top, in eV", "methods_and_checks": ["Plane-wave PAW DFT in VASP 6.6.1, at Γ, in periodic amorphous cells with no surface, which a learned potential quenched or annealed and DFT relaxed. The learned potential PET-MAD searched the bonds, and r²SCAN+rVV10 repeated a few. The other methods are single points at its structures. A molecule H–Y splits across a bond M–X, to give M–Y and X–H. It reacts, with no second one to help it, and energies have no zero-point term. A top is a path's highest saddle, and its barrier counts from the lowest minimum found before it, inside the film. A lowest value is among the few bonds that DFT repeated, and a typical one is a mean over about three near the potential's median. Energies over the free gas include the strain of making room in a cell of fixed volume, which a surface would spare, and which can outweigh the bonds' own energies in a dense film or for a large molecule. At a metal, Y usually ends among several cations, of which M is only one and needn't be the nearest, so a film's different bonds can give much the same products. In a silicate X may have no second Si, so that the reaction there cuts no bridge between two Si. These reactions missed our thin check against measurements: the lowest energies of reaction were about 1.1 eV (530%) too low, the measured ones lay between our lowest and typical ones, and one of three orders was wrong. In small molecules all four functionals put such tops about 0.2 eV (15%) under CCSD(T)'s, so their agreement doesn't bound the error. A typical value is also unsure by about 0.2 eV (11 to 27%), from the choice of bonds. In films with a metal, a harder search moved values by up to 0.4 eV (about half their size), and a large molecule's typical ones by far more."], "members": [{"member": "H₂", "r²SCAN+rVV10": 1.91, "r²SCAN": 1.92, "rev-vdW-DF2": 1.94, "PBE0-D3(BJ)": 1.86}, {"member": "NH₃", "r²SCAN+rVV10": 1.01, "r²SCAN": 1.01, "rev-vdW-DF2": 1.02, "PBE0-D3(BJ)": 1.0}, {"member": "H₂O", "r²SCAN+rVV10": 0.84, "r²SCAN": 0.82, "rev-vdW-DF2": 0.79, "PBE0-D3(BJ)": 0.84}, {"member": "HF", "r²SCAN+rVV10": 0.69, "r²SCAN": 0.68, "rev-vdW-DF2": 0.6, "PBE0-D3(BJ)": 0.69}, {"member": "HCl", "r²SCAN+rVV10": 0.59, "r²SCAN": 0.58, "rev-vdW-DF2": 0.5, "PBE0-D3(BJ)": 0.58}, {"member": "HBr", "r²SCAN+rVV10": 0.48, "r²SCAN": 0.47, "rev-vdW-DF2": 0.38, "PBE0-D3(BJ)": 0.46}], "agreement": {"margin": 0.1, "all methods": {"on_each_member's_sign": {"agree": 6, "disagree": 0}, "on_each_pair's_order": {"agree": 14, "disagree": 0, "too_close_to_tell": 1}}, "r²SCAN against r²SCAN+rVV10": {"on_each_member's_sign": {"agree": 6, "disagree": 0}, "on_each_pair's_order": {"agree": 14, "disagree": 0, "too_close_to_tell": 1}, "mean_difference": -0.00667, "mean_absolute_difference_as_percent_of_the_mean_size": 1.1, "mean_absolute_difference_in_changes_between_members_as_percent_of_their_mean_size": 2.1}, "rev-vdW-DF2 against r²SCAN+rVV10": {"on_each_member's_sign": {"agree": 6, "disagree": 0}, "on_each_pair's_order": {"agree": 14, "disagree": 0, "too_close_to_tell": 1}, "mean_difference": -0.0483, "mean_absolute_difference_as_percent_of_the_mean_size": 6.7, "mean_absolute_difference_in_changes_between_members_as_percent_of_their_mean_size": 11.6}, "PBE0-D3(BJ) against r²SCAN+rVV10": {"on_each_member's_sign": {"agree": 6, "disagree": 0}, "on_each_pair's_order": {"agree": 14, "disagree": 0, "too_close_to_tell": 1}, "mean_difference": -0.015, "mean_absolute_difference_as_percent_of_the_mean_size": 1.6, "mean_absolute_difference_in_changes_between_members_as_percent_of_their_mean_size": 3.6}}}, {"quantity": "the lowest energy of reaction, in eV", "methods_and_checks": ["Plane-wave PAW DFT in VASP 6.6.1, at Γ, in periodic amorphous cells with no surface, which a learned potential quenched or annealed and DFT relaxed. The learned potential PET-MAD searched the bonds, and r²SCAN+rVV10 repeated a few. The other methods are single points at its structures. A molecule H–Y splits across a bond M–X, to give M–Y and X–H. It reacts, with no second one to help it, and energies have no zero-point term. A top is a path's highest saddle, and its barrier counts from the lowest minimum found before it, inside the film. A lowest value is among the few bonds that DFT repeated, and a typical one is a mean over about three near the potential's median. Energies over the free gas include the strain of making room in a cell of fixed volume, which a surface would spare, and which can outweigh the bonds' own energies in a dense film or for a large molecule. At a metal, Y usually ends among several cations, of which M is only one and needn't be the nearest, so a film's different bonds can give much the same products. In a silicate X may have no second Si, so that the reaction there cuts no bridge between two Si. These reactions missed our thin check against measurements: the lowest energies of reaction were about 1.1 eV (530%) too low, the measured ones lay between our lowest and typical ones, and one of three orders was wrong. In small molecules all four functionals put such tops about 0.2 eV (15%) under CCSD(T)'s, so their agreement doesn't bound the error. A typical value is also unsure by about 0.2 eV (11 to 27%), from the choice of bonds. In films with a metal, a harder search moved values by up to 0.4 eV (about half their size), and a large molecule's typical ones by far more."], "members": [{"member": "H₂", "r²SCAN+rVV10": 0.39, "r²SCAN": 0.49, "rev-vdW-DF2": 0.48, "PBE0-D3(BJ)": 0.3}, {"member": "NH₃", "r²SCAN+rVV10": -0.24, "r²SCAN": 0.0, "rev-vdW-DF2": -0.08, "PBE0-D3(BJ)": -0.22}, {"member": "H₂O", "r²SCAN+rVV10": -0.71, "r²SCAN": -0.52, "rev-vdW-DF2": -0.49, "PBE0-D3(BJ)": -0.62}, {"member": "HF", "r²SCAN+rVV10": -1.02, "r²SCAN": -0.88, "rev-vdW-DF2": -0.74, "PBE0-D3(BJ)": -0.88}, {"member": "HCl", "r²SCAN+rVV10": -0.36, "r²SCAN": -0.07, "rev-vdW-DF2": -0.16, "PBE0-D3(BJ)": -0.33}, {"member": "HBr", "r²SCAN+rVV10": -0.45, "r²SCAN": -0.12, "rev-vdW-DF2": -0.33, "PBE0-D3(BJ)": -0.49}], "agreement": {"margin": 0.1, "all methods": {"on_each_member's_sign": {"agree": 4, "disagree": 0, "too_close_to_tell": 2}, "on_each_pair's_order": {"agree": 13, "disagree": 0, "too_close_to_tell": 2}}, "r²SCAN against r²SCAN+rVV10": {"on_each_member's_sign": {"agree": 4, "disagree": 0, "too_close_to_tell": 2}, "on_each_pair's_order": {"agree": 13, "disagree": 0, "too_close_to_tell": 2}, "mean_difference": 0.215, "mean_absolute_difference_as_percent_of_the_mean_size": 40.7, "mean_absolute_difference_in_changes_between_members_as_percent_of_their_mean_size": 19.3}, "rev-vdW-DF2 against r²SCAN+rVV10": {"on_each_member's_sign": {"agree": 5, "disagree": 0, "too_close_to_tell": 1}, "on_each_pair's_order": {"agree": 13, "disagree": 0, "too_close_to_tell": 2}, "mean_difference": 0.178, "mean_absolute_difference_as_percent_of_the_mean_size": 33.8, "mean_absolute_difference_in_changes_between_members_as_percent_of_their_mean_size": 15.1}, "PBE0-D3(BJ) against r²SCAN+rVV10": {"on_each_member's_sign": {"agree": 6, "disagree": 0}, "on_each_pair's_order": {"agree": 14, "disagree": 0, "too_close_to_tell": 1}, "mean_difference": 0.025, "mean_absolute_difference_as_percent_of_the_mean_size": 12.9, "mean_absolute_difference_in_changes_between_members_as_percent_of_their_mean_size": 18.1}}}, {"quantity": "a typical top over the free gas, in eV", "methods_and_checks": ["Plane-wave PAW DFT in VASP 6.6.1, at Γ, in periodic amorphous cells with no surface, which a learned potential quenched or annealed and DFT relaxed. The learned potential PET-MAD searched the bonds, and r²SCAN+rVV10 repeated a few. The other methods are single points at its structures. A molecule H–Y splits across a bond M–X, to give M–Y and X–H. It reacts, with no second one to help it, and energies have no zero-point term. A top is a path's highest saddle, and its barrier counts from the lowest minimum found before it, inside the film. A lowest value is among the few bonds that DFT repeated, and a typical one is a mean over about three near the potential's median. Energies over the free gas include the strain of making room in a cell of fixed volume, which a surface would spare, and which can outweigh the bonds' own energies in a dense film or for a large molecule. At a metal, Y usually ends among several cations, of which M is only one and needn't be the nearest, so a film's different bonds can give much the same products. In a silicate X may have no second Si, so that the reaction there cuts no bridge between two Si. These reactions missed our thin check against measurements: the lowest energies of reaction were about 1.1 eV (530%) too low, the measured ones lay between our lowest and typical ones, and one of three orders was wrong. In small molecules all four functionals put such tops about 0.2 eV (15%) under CCSD(T)'s, so their agreement doesn't bound the error. A typical value is also unsure by about 0.2 eV (11 to 27%), from the choice of bonds. In films with a metal, a harder search moved values by up to 0.4 eV (about half their size), and a large molecule's typical ones by far more."], "members": [{"member": "H₂", "note": "It's over 3 bonds.", "r²SCAN+rVV10": 2.76, "r²SCAN": 2.86, "rev-vdW-DF2": 2.69, "PBE0-D3(BJ)": 2.7}, {"member": "NH₃", "note": "It's over 3 bonds. M and X stay bonded at 1 of them.", "r²SCAN+rVV10": 1.86, "r²SCAN": 2.13, "rev-vdW-DF2": 1.84, "PBE0-D3(BJ)": 1.89}, {"member": "H₂O", "note": "It's over 3 bonds. A doubt at one of them: The path's stretches weren't all joined by saddles' own descents, so it may have a further hump. The path's own end is only 0.15 eV under its top, so the way on to the products' lowest form may pass higher.", "r²SCAN+rVV10": 1.28, "r²SCAN": 1.49, "rev-vdW-DF2": 1.33, "PBE0-D3(BJ)": 1.4}, {"member": "HF", "note": "It's over 3 bonds. M and X stay bonded at 3 of them. A doubt at one of them: The path's own end is only 0.13 eV under its top, so the way on to the products' lowest form may pass higher.", "r²SCAN+rVV10": 0.99, "r²SCAN": 1.15, "rev-vdW-DF2": 1.03, "PBE0-D3(BJ)": 1.17}, {"member": "HCl", "note": "It's over 3 bonds.", "r²SCAN+rVV10": 1.72, "r²SCAN": 2.01, "rev-vdW-DF2": 1.72, "PBE0-D3(BJ)": 1.78}, {"member": "HBr", "note": "It's over 3 bonds. M and X stay bonded at 2 of them. A doubt at one of them: The path's own end is only 0.06 eV under its top, so the way on to the products' lowest form may pass higher.", "r²SCAN+rVV10": 1.56, "r²SCAN": 1.91, "rev-vdW-DF2": 1.54, "PBE0-D3(BJ)": 1.58}], "agreement": {"margin": 0.1, "all methods": {"on_each_member's_sign": {"agree": 6, "disagree": 0}, "on_each_pair's_order": {"agree": 14, "disagree": 0, "too_close_to_tell": 1}}, "r²SCAN against r²SCAN+rVV10": {"on_each_member's_sign": {"agree": 6, "disagree": 0}, "on_each_pair's_order": {"agree": 14, "disagree": 0, "too_close_to_tell": 1}, "mean_difference": 0.23, "mean_absolute_difference_as_percent_of_the_mean_size": 13.6, "mean_absolute_difference_in_changes_between_members_as_percent_of_their_mean_size": 15.8}, "rev-vdW-DF2 against r²SCAN+rVV10": {"on_each_member's_sign": {"agree": 6, "disagree": 0}, "on_each_pair's_order": {"agree": 15, "disagree": 0}, "mean_difference": -0.00333, "mean_absolute_difference_as_percent_of_the_mean_size": 2.0, "mean_absolute_difference_in_changes_between_members_as_percent_of_their_mean_size": 7.4}, "PBE0-D3(BJ) against r²SCAN+rVV10": {"on_each_member's_sign": {"agree": 6, "disagree": 0}, "on_each_pair's_order": {"agree": 15, "disagree": 0}, "mean_difference": 0.0583, "mean_absolute_difference_as_percent_of_the_mean_size": 4.6, "mean_absolute_difference_in_changes_between_members_as_percent_of_their_mean_size": 14.2}}}, {"quantity": "a typical barrier, in eV", "methods_and_checks": ["Plane-wave PAW DFT in VASP 6.6.1, at Γ, in periodic amorphous cells with no surface, which a learned potential quenched or annealed and DFT relaxed. The learned potential PET-MAD searched the bonds, and r²SCAN+rVV10 repeated a few. The other methods are single points at its structures. A molecule H–Y splits across a bond M–X, to give M–Y and X–H. It reacts, with no second one to help it, and energies have no zero-point term. A top is a path's highest saddle, and its barrier counts from the lowest minimum found before it, inside the film. A lowest value is among the few bonds that DFT repeated, and a typical one is a mean over about three near the potential's median. Energies over the free gas include the strain of making room in a cell of fixed volume, which a surface would spare, and which can outweigh the bonds' own energies in a dense film or for a large molecule. At a metal, Y usually ends among several cations, of which M is only one and needn't be the nearest, so a film's different bonds can give much the same products. In a silicate X may have no second Si, so that the reaction there cuts no bridge between two Si. These reactions missed our thin check against measurements: the lowest energies of reaction were about 1.1 eV (530%) too low, the measured ones lay between our lowest and typical ones, and one of three orders was wrong. In small molecules all four functionals put such tops about 0.2 eV (15%) under CCSD(T)'s, so their agreement doesn't bound the error. A typical value is also unsure by about 0.2 eV (11 to 27%), from the choice of bonds. In films with a metal, a harder search moved values by up to 0.4 eV (about half their size), and a large molecule's typical ones by far more."], "members": [{"member": "H₂", "note": "It's over 3 bonds.", "r²SCAN+rVV10": 2.7, "r²SCAN": 2.71, "rev-vdW-DF2": 2.6, "PBE0-D3(BJ)": 2.67}, {"member": "NH₃", "note": "It's over 3 bonds. M and X stay bonded at 1 of them.", "r²SCAN+rVV10": 2.26, "r²SCAN": 2.28, "rev-vdW-DF2": 2.16, "PBE0-D3(BJ)": 2.25}, {"member": "H₂O", "note": "It's over 3 bonds. A doubt at one of them: The path's stretches weren't all joined by saddles' own descents, so it may have a further hump. The path's own end is only 0.15 eV under its top, so the way on to the products' lowest form may pass higher.", "r²SCAN+rVV10": 1.8, "r²SCAN": 1.82, "rev-vdW-DF2": 1.76, "PBE0-D3(BJ)": 1.82}, {"member": "HF", "note": "It's over 3 bonds. M and X stay bonded at 3 of them. A doubt at one of them: The path's own end is only 0.13 eV under its top, so the way on to the products' lowest form may pass higher.", "r²SCAN+rVV10": 1.46, "r²SCAN": 1.47, "rev-vdW-DF2": 1.38, "PBE0-D3(BJ)": 1.51}, {"member": "HCl", "note": "It's over 3 bonds.", "r²SCAN+rVV10": 1.62, "r²SCAN": 1.63, "rev-vdW-DF2": 1.5, "PBE0-D3(BJ)": 1.65}, {"member": "HBr", "note": "It's over 3 bonds. M and X stay bonded at 2 of them. A doubt at one of them: The path's own end is only 0.06 eV under its top, so the way on to the products' lowest form may pass higher.", "r²SCAN+rVV10": 1.4, "r²SCAN": 1.41, "rev-vdW-DF2": 1.29, "PBE0-D3(BJ)": 1.42}], "agreement": {"margin": 0.1, "all methods": {"on_each_member's_sign": {"agree": 6, "disagree": 0}, "on_each_pair's_order": {"agree": 14, "disagree": 0, "too_close_to_tell": 1}}, "r²SCAN against r²SCAN+rVV10": {"on_each_member's_sign": {"agree": 6, "disagree": 0}, "on_each_pair's_order": {"agree": 14, "disagree": 0, "too_close_to_tell": 1}, "mean_difference": 0.0133, "mean_absolute_difference_as_percent_of_the_mean_size": 0.7, "mean_absolute_difference_in_changes_between_members_as_percent_of_their_mean_size": 0.9}, "rev-vdW-DF2 against r²SCAN+rVV10": {"on_each_member's_sign": {"agree": 6, "disagree": 0}, "on_each_pair's_order": {"agree": 14, "disagree": 0, "too_close_to_tell": 1}, "mean_difference": -0.0917, "mean_absolute_difference_as_percent_of_the_mean_size": 4.9, "mean_absolute_difference_in_changes_between_members_as_percent_of_their_mean_size": 5.4}, "PBE0-D3(BJ) against r²SCAN+rVV10": {"on_each_member's_sign": {"agree": 6, "disagree": 0}, "on_each_pair's_order": {"agree": 14, "disagree": 0, "too_close_to_tell": 1}, "mean_difference": 0.0133, "mean_absolute_difference_as_percent_of_the_mean_size": 1.4, "mean_absolute_difference_in_changes_between_members_as_percent_of_their_mean_size": 5.7}}}, {"quantity": "a typical energy of reaction, in eV", "methods_and_checks": ["Plane-wave PAW DFT in VASP 6.6.1, at Γ, in periodic amorphous cells with no surface, which a learned potential quenched or annealed and DFT relaxed. The learned potential PET-MAD searched the bonds, and r²SCAN+rVV10 repeated a few. The other methods are single points at its structures. A molecule H–Y splits across a bond M–X, to give M–Y and X–H. It reacts, with no second one to help it, and energies have no zero-point term. A top is a path's highest saddle, and its barrier counts from the lowest minimum found before it, inside the film. A lowest value is among the few bonds that DFT repeated, and a typical one is a mean over about three near the potential's median. Energies over the free gas include the strain of making room in a cell of fixed volume, which a surface would spare, and which can outweigh the bonds' own energies in a dense film or for a large molecule. At a metal, Y usually ends among several cations, of which M is only one and needn't be the nearest, so a film's different bonds can give much the same products. In a silicate X may have no second Si, so that the reaction there cuts no bridge between two Si. These reactions missed our thin check against measurements: the lowest energies of reaction were about 1.1 eV (530%) too low, the measured ones lay between our lowest and typical ones, and one of three orders was wrong. In small molecules all four functionals put such tops about 0.2 eV (15%) under CCSD(T)'s, so their agreement doesn't bound the error. A typical value is also unsure by about 0.2 eV (11 to 27%), from the choice of bonds. In films with a metal, a harder search moved values by up to 0.4 eV (about half their size), and a large molecule's typical ones by far more."], "members": [{"member": "H₂", "note": "It's over 3 bonds.", "r²SCAN+rVV10": 1.72, "r²SCAN": 1.82, "rev-vdW-DF2": 1.67, "PBE0-D3(BJ)": 1.63}, {"member": "NH₃", "note": "It's over 3 bonds. M and X stay bonded at 1 of them.", "r²SCAN+rVV10": 1.1, "r²SCAN": 1.37, "rev-vdW-DF2": 1.15, "PBE0-D3(BJ)": 1.1}, {"member": "H₂O", "note": "It's over 3 bonds.", "r²SCAN+rVV10": 0.58, "r²SCAN": 0.79, "rev-vdW-DF2": 0.71, "PBE0-D3(BJ)": 0.68}, {"member": "HF", "note": "It's over 3 bonds. M and X stay bonded at 3 of them.", "r²SCAN+rVV10": 0.48, "r²SCAN": 0.63, "rev-vdW-DF2": 0.6, "PBE0-D3(BJ)": 0.64}, {"member": "HCl", "note": "It's over 3 bonds.", "r²SCAN+rVV10": 1.0, "r²SCAN": 1.29, "rev-vdW-DF2": 1.04, "PBE0-D3(BJ)": 1.04}, {"member": "HBr", "note": "It's over 3 bonds. M and X stay bonded at 2 of them.", "r²SCAN+rVV10": 1.31, "r²SCAN": 1.66, "rev-vdW-DF2": 1.24, "PBE0-D3(BJ)": 1.31}], "agreement": {"margin": 0.1, "all methods": {"on_each_member's_sign": {"agree": 6, "disagree": 0}, "on_each_pair's_order": {"agree": 12, "disagree": 0, "too_close_to_tell": 3}}, "r²SCAN against r²SCAN+rVV10": {"on_each_member's_sign": {"agree": 6, "disagree": 0}, "on_each_pair's_order": {"agree": 13, "disagree": 0, "too_close_to_tell": 2}, "mean_difference": 0.228, "mean_absolute_difference_as_percent_of_the_mean_size": 22.1, "mean_absolute_difference_in_changes_between_members_as_percent_of_their_mean_size": 20.4}, "rev-vdW-DF2 against r²SCAN+rVV10": {"on_each_member's_sign": {"agree": 6, "disagree": 0}, "on_each_pair's_order": {"agree": 12, "disagree": 0, "too_close_to_tell": 3}, "mean_difference": 0.0367, "mean_absolute_difference_as_percent_of_the_mean_size": 7.4, "mean_absolute_difference_in_changes_between_members_as_percent_of_their_mean_size": 17.9}, "PBE0-D3(BJ) against r²SCAN+rVV10": {"on_each_member's_sign": {"agree": 6, "disagree": 0}, "on_each_pair's_order": {"agree": 13, "disagree": 0, "too_close_to_tell": 2}, "mean_difference": 0.035, "mean_absolute_difference_as_percent_of_the_mean_size": 6.3, "mean_absolute_difference_in_changes_between_members_as_percent_of_their_mean_size": 18.7}}}]}